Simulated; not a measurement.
{"formula": "LaY4", "space_group": "I4/m", "property": "plasma frequency and Fermi velocity", "method": {"name": "r²SCAN", "program": "The DFT code and BoltzTraP2 26.3.1", "known_error": "In our tests on 28 metals, its plasma frequencies missed the measured ones by 13% in the median and were mostly too high, most of all in the magnets Fe and FeSn, at 1.7 and 2.6 times the measured."}, "notes": ["BoltzTraP2 interpolated the bands from 2528 irreducible k-points. The sums over the Fermi surface are at 300 K, without spin–orbit coupling, averaged over magnetic domains. The plasma frequency is Drude's, unscreened. All electrons are taken to have one mean free path λ, which isn't calculated. Correlations that make electrons heavier are left out.", "These are the figures of the magnetic order that is given, and can change much with that order."], "caution": "The crystal's structure or ground state is in some doubt; see the notes after the results.", "values": {"plasma_frequency_eV": 2.27, "rms_fermi_velocity_1e5_m_per_s": 2.32, "resistivity_times_mean_free_path_1e-16_ohm_m2": 23.6, "lowest_plasma_frequency_eV": 1.96, "highest_plasma_frequency_eV": 2.8, "resistivity_times_mean_free_path_along_best_axis_1e-16_ohm_m2": 15.6, "resistivity_times_mean_free_path_along_worst_axis_1e-16_ohm_m2": 31.6}, "structure": {"cell": {"a": 8.145, "c": 5.184}, "sites": [["La", "2a", 0, 0, 0], ["Y", "8h", 0.2007, 0.4008, 0]], "relaxed_in": "r²SCAN", "starting_structure": "a calculated one from the Alexandria database"}, "ground_state": {"method": "r²SCAN", "program": "dft", "energy_above_hull_meV_per_atom": 75, "magnetic_order": "antiferromagnetic"}, "notes_on_the_results": {"notes": ["The plasma frequency is 1.96 eV in the ab plane and 2.80 along c, with a root mean square of 2.27. On their own k-mesh, these sums have 1.27 states per eV and atom at the Fermi level.", "The resistivity times λ is 31.6 × 10⁻¹⁶ Ω m² in the ab plane and 15.6 along c, with a harmonic mean of 23.6.", "The remaining notes are on the crystal's structure and ground state.", "Another structure of this formula, one from Alexandria in space group R-3m, lies 29 meV per atom below the crystal.", "DFT often gives a metal weak moments that the real one lacks, so this one's may not be real.", "In its magnetic order, a distortion strains the crystal by up to 0.6%, which is averaged out in the structure that is given."]}, "run_times": {"this_property": ["r²SCAN single point with band energies, 8 runs (5 atoms, 500 k-points, spin-polarised): from 29 s (bands at 140 k-points) to 47 s (bands at 320 k-points) on 16 vCPUs, summing to 4.9 min.", "BoltzTraP2, band interpolation and Boltzmann transport, 4 runs (5 atoms): from 4 s (10 bands, 140 irreducible k-points) to 35 s (12 bands, 2,528 irreducible k-points) on 4 vCPUs (AMD EPYC), summing to 50 s.", "Together these used 82 vCPU-minutes."]}}